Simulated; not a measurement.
{"formula": "Ta5NbRu6", "space_group": "Immm", "property": "electric field gradients and quadrupole couplings", "method": {"name": "r²SCAN", "program": "dft", "known_error": "In our tests on 74 crystals, 83 quadrupole couplings of various elements lay typically 10% from the measured ones, and within 25% four times in five, though small ones can be far off."}, "notes": ["The gradients are for atoms at rest. Vzz is the tensor's principal value of largest size. A coupling is the size of eQVzz/h, for the isotope's tabulated quadrupole moment Q (Stone, IAEA, INDC(NDS)-0833, 2021). A site's number counts its element's sites in the structure's order.", "Spin–orbit coupling is left out, which can move the gradients at and beside Ta. In our tests it moved some heavy elements' by next to nothing, and Bi's in Bi₂Se₃ by over half."], "caution": "Some of these results are doubtful; see the notes after them.", "values": {"sites": {"Ta1": {"Vzz_1e21_V_per_m2": 7.86, "asymmetry": 0.77, "isotope": "181Ta", "quadrupole_coupling_size_MHz": 602, "highest_NQR_line_MHz": 121}, "Ta2": {"Vzz_1e21_V_per_m2": 6.79, "asymmetry": 0.36, "isotope": "181Ta", "quadrupole_coupling_size_MHz": 520, "highest_NQR_line_MHz": 110}, "Ta3": {"Vzz_1e21_V_per_m2": 3.21, "asymmetry": 0.79, "isotope": "181Ta", "quadrupole_coupling_size_MHz": 246, "highest_NQR_line_MHz": 49.3}, "Nb": {"Vzz_1e21_V_per_m2": -0.79, "asymmetry": 0.95, "Vzz_axis": "along c", "isotope": "93Nb", "quadrupole_coupling_size_MHz": 6.11, "highest_NQR_line_MHz": 0.939}, "Ru1": {"Vzz_1e21_V_per_m2": -5.92, "asymmetry": 0.15, "isotope": "101Ru", "quadrupole_coupling_size_MHz": 65.8, "highest_NQR_line_MHz": 19.7}, "Ru2": {"Vzz_1e21_V_per_m2": 4.97, "asymmetry": 0.36, "isotope": "101Ru", "quadrupole_coupling_size_MHz": 55.3, "highest_NQR_line_MHz": 16.2}}}, "structure": {"cell": {"a": 4.323, "b": 6.89, "c": 12.677}, "sites": [["Ta", "2a", 0, 0, 0], ["Ta", "4i", 0, 0, 0.3558], ["Ta", "4j", 0.5, 0, 0.1819], ["Nb", "2d", 0.5, 0, 0.5], ["Ru", "4h", 0, 0.2844, 0.5], ["Ru", "8l", 0, 0.2276, 0.1681]], "relaxed_in": "r²SCAN", "starting_structure": "a guess, made by putting other elements into another crystal's structure, and relaxing or resizing it with learned potentials"}, "ground_state": {"method": "r²SCAN", "program": "dft", "energy_above_hull_meV_per_atom": 3, "magnetic_order": "none"}, "notes_on_the_results": {"notes": ["By Löwdin's projections, Nb's d orbitals hold 4.33 electrons, and dxy + dx²−y² − (dxz + dyz)/2 − dz² is −0.05, with z along the axis of Vzz. These counts move charge from anions to cations, so they compare only between sites with like neighbours, and to about 0.03 electron. A positive imbalance makes Vzz more positive, but uneven p orbitals, which aren't counted, often outweigh it.", "At Ta1, Ta2, Ta3, Ru1 and Ru2, a coarser mesh of k-points may change the gradient by up to a quarter, or by 0.04 × 10²¹ V/m² where it is small.", "Where the asymmetry is near 1, Vzz's sign and axis say little."]}, "run_times": {"this_property": ["r²SCAN single point with electric field gradients, 2 runs (12 atoms): 10 s (480 k-points) and 17 s (1,080 k-points) on 16 vCPUs (AMD EPYC).", "r²SCAN single point (12 atoms, 480 k-points): 14 s on 16 vCPUs (AMD EPYC).", "Together these used 11 vCPU-minutes."]}}